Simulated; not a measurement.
{"subject": "Diffusion of Th along the Σ7 (321)[-111] symmetric tilt boundary of Ir (fcc)", "series": ["Solutes and the host's own atoms diffusing along the Σ7 (321)[-111] symmetric tilt boundary of Ir (fcc), in which the moving element changes", "Diffusion of Th along grain boundaries of Ir (fcc), in which the boundary changes", "Diffusion of Th along the Σ7 (321)[-111] symmetric tilt boundary of metals, in which the host changes"], "method": "Plane-wave PAW r²SCAN, at a cutoff of 570 eV, with no spin–orbit coupling, zero-point energy, tunnelling or entropy. The periodic cell has 144 sites and one defect, 8.6 Å from its images. Its size is fixed, as are the atoms at its second boundary, 12.6 Å away. The perfect crystal's cell has 108 sites, and meshes that are about as dense. A learned potential proposed the defect's forms and the hops between them, some of several atoms at once, within about 4.5 Å of the boundary. An optimiser of ours then relaxed on r²SCAN's forces the forms that might be lowest, and the forms and saddles of the lowest routes, aiming at 0.03 eV/Å, on 5 k-points and with a Gaussian smearing of 0.25 eV. Those runs had no spin. It passed by those of the host's hops that the potential, corrected by the case's DFT results, put about 0.3 eV or more under their route's top. Hops in which atoms pass from site to site in a ring round the cell were left out. Each relaxed hop was traced from end to end, in steps that move no atom by more than about 1 Å, so a short one may have no points but its ends and its top. No frequencies were calculated. Each energy is a single point on 29 k-points, with a search for lower electronic states, extrapolated from a smearing of 0.15 eV. There the program solves a few k-points and interpolates to the rest, and the search's trials take a coarser mesh. The other methods are such single points on r²SCAN's deciding structures, on 29 k-points, scaled to their own volume of Ir: PBEsol (330 eV, lengths × 0.9959) and RPBE (330 eV, lengths × 1.011). Lengths, charges and moments are r²SCAN's. A route is a chain of hops that carries Th on without end, at least partly along the named direction, and its migration barrier is its highest point over that defect's lowest form. A guest and its vacancy or extra atom travel together, within about half the cell's width, so routes on which they part are left out. Each activation energy counts from the lowest state in its own cell, so where the boundary binds the mover it can have a higher one than the crystal and still carry more. An activation energy adds the cost of forming that defect from the lowest state of Th in the same cell, with the host's atoms taken from or given to the perfect crystal.", "known_errors": "In random cases without a gap, a second search, twice as hard and on another potential, changed the easiest direction's value by 0.03 eV on average (2% of the mean value), and by over 0.1 eV in 4 of 32, and the other direction's by 0.02 eV on average (1% of the mean value), and by over 0.1 eV in 3 of 32. In tests, mostly of metals' grain boundaries, a new search in a cell of about twice the area changed the easiest direction's value by 0.15 eV on average (8% of the mean value), and by over 0.1 eV in 7 of 12, and the other direction's by 0.13 eV on average (6% of the mean value), and by over 0.1 eV in 3 of 11. One ordered boundary or interface at 0 K isn't a real one, which is more disordered and has many routes.", "lab_check": "This sort missed its lab check, of activation energies in metals. Differences between guests in one metal were off by 0.41 eV, or 148% of their measured size. Differences between metals' self-diffusion were off by 0.50 eV, or 54% of their measured size. Most guests' measurements are of the triple product, which includes segregation, and were compared with the route's top over the guest in the perfect crystal. The median of three of our higher-energy boundaries stood for a polycrystal. Each was taken in its easiest direction, though a real polycrystal needs the harder ones too.", "clean_boundary": {"method": "r²SCAN", "crystal": "fcc", "sigma": 7, "disorientation_deg": 38.21, "energy_J_m2": 1.521, "excess_volume_A": 0.28, "work_of_separation_J_m2": 4.77, "roomiest_hole_radius_A": 2.17, "roomiest_hole_radius_in_the_bulk_A": 1.92, "repeat_in_coincidence_cells": 1, "found_by": "A search of 1,725 trials on interatomic potentials, ranked by the learned PET-MAD, varied the grains' slide, the boundary's number of atoms and its repeat, at the crystal's composition. r²SCAN relaxed the lowest candidates, and this is the lowest of those that ended soundly, or the simplest that ties with it."}, "doubts": ["Some of these results are doubtful; see the notes after them."], "in_the_perfect_crystal": [{"defect": "Th on a site", "searched": {"PET-MAD": {"starts": 5, "forms": 1}, "r²SCAN": {"forms": 1}}, "forms": [{"form": "A", "Th": {"neighbours_A": {"Ir": [2.81, 2.81, 2.81, 2.81, 2.81, 2.81, 2.81, 2.81, 2.81, 2.81, 2.81, 2.81]}, "next_atom_beyond_those_A": 3.84, "Voronoi_volume_A3": 15.7, "from_the_nearest_Ir_site_A": 0.0, "Bader_charge_e": 1.69}, "over_the_lowest_form_eV": {"r²SCAN": 0.0}}], "lowest_form_over_the_lowest_state_of_Th_here_eV": {"r²SCAN": 0.0, "PBEsol": 0.0, "RPBE": 0.0}}, {"defect": "Th in place of Ir, with one Ir vacancy", "searched": {"PET-MAD": {"starts": 20, "forms": 4, "paths": 8}, "r²SCAN": {"forms": 2, "paths": 2}}, "forms": [{"form": "A", "Th": {"neighbours_A": {"Ir": [2.68, 2.68, 2.69, 2.69, 2.84, 2.85, 3.01, 3.01, 3.01, 3.01, 3.19, 3.48, 3.48]}, "next_atom_beyond_those_A": 3.87, "Voronoi_volume_A3": 18.1, "from_the_nearest_Ir_site_A": 0.49, "Bader_charge_e": 1.76}, "emptiest_Ir_site_before_it_was_emptied": {"neighbours_A": {"Ir": [2.72, 2.72, 2.72, 2.72, 2.72, 2.72, 2.72, 2.72, 2.72, 2.72, 2.72, 2.72]}, "next_atom_beyond_those_A": 3.84, "Voronoi_volume_A3": 14.2}, "nearest_atom_to_that_site_now_A": 2.23, "Th_to_that_A": 2.23, "over_the_lowest_form_eV": {"r²SCAN": 0.0}}, {"form": "B", "Th": {"neighbours_A": {"Ir": [2.81, 2.81, 2.81, 2.81, 2.81, 2.82, 2.82, 2.82, 2.82, 2.82, 2.83, 2.83]}, "next_atom_beyond_those_A": 3.82, "Voronoi_volume_A3": 15.8, "from_the_nearest_Ir_site_A": 0.03, "Bader_charge_e": 1.68}, "emptiest_Ir_site_before_it_was_emptied": {"neighbours_A": {"Ir": [2.72, 2.72, 2.72, 2.72, 2.72, 2.72, 2.72, 2.72, 2.72, 2.72, 2.72, 2.72]}, "next_atom_beyond_those_A": 3.84, "Voronoi_volume_A3": 14.2}, "nearest_atom_to_that_site_now_A": 2.6, "Th_to_that_A": 4.68, "over_the_lowest_form_eV": {"r²SCAN": 1.18}}], "lowest_form_over_the_lowest_state_of_Th_here_eV": {"r²SCAN": 0.45, "PBEsol": 0.73, "RPBE": 0.51}, "main_hops": [{"hop": 1, "between_forms": ["A", "A"], "atoms_that_move_A": [["Th", 1.74]], "Th_at_the_top": {"neighbours_A": {"Ir": [2.58, 2.58, 2.58, 2.58]}, "next_atom_beyond_those_A": 3.07, "Voronoi_volume_A3": 19.2, "Bader_charge_e": 1.76}, "top_over_its_two_ends_eV": {"r²SCAN": [0.26, 0.26]}, "top_over_the_lowest_form_eV": {"r²SCAN": 0.26}}, {"hop": 2, "between_forms": ["A", "B"], "atoms_that_move_A": [["Ir", 2.57]], "Ir_at_the_top": {"neighbours_A": {"Ir": [2.47, 2.48, 2.52, 2.53, 2.87, 2.9, 2.99, 3.06], "Th": [3.1]}, "next_atom_beyond_those_A": 3.52, "Voronoi_volume_A3": 17.7, "Bader_charge_e": -0.05}, "top_over_its_two_ends_eV": {"r²SCAN": [2.54, 1.36]}, "top_over_the_lowest_form_eV": {"r²SCAN": 2.54}}], "lowest_route_in_any_direction": {"hops_in_a_repeat": 7, "repeat_A": 2.72, "highest_hop": 2, "migration_barrier_eV": {"r²SCAN": 2.54, "PBEsol": 2.65, "RPBE": 2.35}}}, {"defect": "Th as an interstitial, or on a site beside an interstitial Ir atom", "not_calculated": "The learned potential put this defect's forms, and any routes that it found, over 1 eV above another's."}], "at_the_boundary": [{"defect": "Th on a site", "searched": {"PET-MAD": {"starts": 24, "forms": 8}, "r²SCAN": {"forms": 2}}, "forms": [{"form": "A", "Th": {"height_A": 0.62, "neighbours_A": {"Ir": [2.65, 2.69, 2.77, 2.82, 2.85, 2.88, 2.93, 3.09, 3.1, 3.1, 3.14, 3.34]}, "next_atom_beyond_those_A": 3.58, "Voronoi_volume_A3": 18.1, "from_the_nearest_Ir_site_A": 0.29, "Bader_charge_e": 1.8}, "over_the_lowest_form_eV": {"r²SCAN": 0.0}}]}, {"defect": "Th in place of Ir, with one Ir vacancy", "searched": {"PET-MAD": {"starts": 289, "forms": 248, "paths": 1002}, "r²SCAN": {"forms": 24, "paths": 23, "further_tops_looked_at": 25}}, "forms": [{"form": "A", "Th": {"height_A": 0.27, "neighbours_A": {"Ir": [2.86, 2.87, 2.89, 2.89, 2.9, 2.91, 2.95, 2.96, 3.16, 3.25, 3.29, 3.35]}, "next_atom_beyond_those_A": 3.77, "Voronoi_volume_A3": 20.1, "from_the_nearest_Ir_site_A": 0.81, "Bader_charge_e": 1.9}, "emptiest_Ir_site_before_it_was_emptied": {"height_A": 0.54, "neighbours_A": {"Ir": [2.52, 2.55, 2.58, 2.6, 2.63, 2.64, 2.66, 2.68, 2.73]}, "next_atom_beyond_those_A": 3.5, "Voronoi_volume_A3": 14.7}, "nearest_atom_to_that_site_now_A": 1.77, "Th_to_that_A": 1.77, "over_the_lowest_form_eV": {"r²SCAN": 0.0}}, {"form": "B", "Th": {"height_A": 0.11, "neighbours_A": {"Ir": [2.62, 2.82, 2.85, 2.89, 3.02, 3.02, 3.13, 3.15, 3.23]}, "next_atom_beyond_those_A": 3.47, "Voronoi_volume_A3": 21.0, "from_the_nearest_Ir_site_A": 0.93, "Bader_charge_e": 1.93}, "emptiest_Ir_site_before_it_was_emptied": {"height_A": 1.4, "neighbours_A": {"Ir": [2.58, 2.66, 2.66, 2.69, 2.72, 2.72, 2.75, 2.77, 2.77, 2.79, 2.95]}, "next_atom_beyond_those_A": 3.64, "Voronoi_volume_A3": 15.2}, "nearest_atom_to_that_site_now_A": 1.86, "Th_to_that_A": 1.86, "over_the_lowest_form_eV": {"r²SCAN": 0.65}}, {"form": "C", "Th": {"height_A": 1.34, "neighbours_A": {"Ir": [2.71, 2.75, 2.77, 2.8, 2.97, 3.03, 3.04, 3.15, 3.16, 3.34, 3.34, 3.47]}, "next_atom_beyond_those_A": 3.84, "Voronoi_volume_A3": 20.5, "from_the_nearest_Ir_site_A": 0.91, "Bader_charge_e": 1.88}, "emptiest_Ir_site_before_it_was_emptied": {"height_A": 1.96, "neighbours_A": {"Ir": [2.66, 2.68, 2.69, 2.7, 2.7, 2.71, 2.72, 2.72, 2.73, 2.77, 2.93]}, "next_atom_beyond_those_A": 3.29, "Voronoi_volume_A3": 15.1}, "nearest_atom_to_that_site_now_A": 1.81, "Th_to_that_A": 1.81, "over_the_lowest_form_eV": {"r²SCAN": 1.16}}, {"form": "D", "Th": {"height_A": 1.02, "neighbours_A": {"Ir": [2.77, 2.77, 2.79, 2.8, 2.94, 2.98, 3.0, 3.05, 3.07, 3.07, 3.08, 3.17]}, "next_atom_beyond_those_A": 3.52, "Voronoi_volume_A3": 18.4, "from_the_nearest_Ir_site_A": 0.48, "Bader_charge_e": 1.82}, "emptiest_Ir_site_before_it_was_emptied": {"height_A": 1.4, "neighbours_A": {"Ir": [2.58, 2.66, 2.66, 2.69, 2.72, 2.72, 2.75, 2.77, 2.77, 2.79, 2.95]}, "next_atom_beyond_those_A": 3.64, "Voronoi_volume_A3": 15.2}, "nearest_atom_to_that_site_now_A": 2.21, "Th_to_that_A": 4.23, "over_the_lowest_form_eV": {"r²SCAN": 2.24}}, {"form": "E", "Th": {"height_A": 1.62, "neighbours_A": {"Ir": [2.65, 2.79, 2.83, 2.84, 2.9, 2.9, 2.96, 3.0, 3.04, 3.06, 3.07]}, "next_atom_beyond_those_A": 3.5, "Voronoi_volume_A3": 18.6, "from_the_nearest_Ir_site_A": 0.35, "Bader_charge_e": 1.81}, "emptiest_Ir_site_before_it_was_emptied": {"height_A": 0.89, "neighbours_A": {"Ir": [2.52, 2.55, 2.64, 2.64, 2.64, 2.72, 2.79, 2.8, 2.93, 2.95]}, "next_atom_beyond_those_A": 3.29, "Voronoi_volume_A3": 15.6}, "nearest_atom_to_that_site_now_A": 2.26, "Th_to_that_A": 2.73, "over_the_lowest_form_eV": {"r²SCAN": 2.45}}, {"form": "F", "Th": {"height_A": 1.63, "neighbours_A": {"Ir": [2.65, 2.79, 2.82, 2.84, 2.89, 2.92, 2.94, 2.97, 2.98, 3.03, 3.06, 3.22]}, "next_atom_beyond_those_A": 3.43, "Voronoi_volume_A3": 17.6, "from_the_nearest_Ir_site_A": 0.33, "Bader_charge_e": 1.79}, "emptiest_Ir_site_before_it_was_emptied": {"height_A": 0.54, "neighbours_A": {"Ir": [2.52, 2.55, 2.58, 2.6, 2.63, 2.64, 2.66, 2.68, 2.73]}, "next_atom_beyond_those_A": 3.5, "Voronoi_volume_A3": 14.7}, "nearest_atom_to_that_site_now_A": 2.01, "Th_to_that_A": 4.56, "host_atoms_well_off_their_sites": 1, "over_the_lowest_form_eV": {"r²SCAN": 2.6}}, {"form": "G", "Th": {"height_A": 1.66, "neighbours_A": {"Ir": [2.66, 2.77, 2.81, 2.83, 2.85, 2.92, 2.92, 2.94, 2.95, 3.0, 3.08, 3.22, 3.49, 3.49]}, "next_atom_beyond_those_A": 3.87, "Voronoi_volume_A3": 17.5, "from_the_nearest_Ir_site_A": 0.3, "Bader_charge_e": 1.78}, "emptiest_Ir_site_before_it_was_emptied": {"height_A": 0.54, "neighbours_A": {"Ir": [2.52, 2.55, 2.58, 2.6, 2.63, 2.64, 2.66, 2.68, 2.73]}, "next_atom_beyond_those_A": 3.5, "Voronoi_volume_A3": 14.7}, "nearest_atom_to_that_site_now_A": 2.12, "Th_to_that_A": 4.56, "over_the_lowest_form_eV": {"r²SCAN": 2.63}}], "lowest_form_over_the_lowest_state_of_Th_here_eV": {"r²SCAN": 0.0, "PBEsol": 0.0, "RPBE": 0.0}, "main_hops": [{"hop": 1, "between_forms": ["one that isn't listed", "one that isn't listed"], "atoms_that_move_A": [["Ir", 2.04], ["Ir", 1.25]], "Ir_at_the_top": {"height_A": 0.45, "neighbours_A": {"Ir": [2.44, 2.52, 2.61, 2.63, 2.73, 2.78, 2.79, 2.79, 2.94]}, "next_atom_beyond_those_A": 3.61, "Voronoi_volume_A3": 17.0, "Bader_charge_e": -0.07}, "top_over_the_lowest_form_eV": {"r²SCAN": 2.65}}, {"hop": 2, "between_forms": ["D", "B"], "atoms_that_move_A": [["Ir", 2.57], ["Th", 1.51]], "Th_at_the_top": {"height_A": 0.82, "neighbours_A": {"Ir": [2.76, 2.8, 2.83, 2.85, 2.95, 2.98, 3.01, 3.11, 3.12, 3.16, 3.22, 3.37, 3.41, 3.43, 3.49]}, "next_atom_beyond_those_A": 3.96, "Voronoi_volume_A3": 19.0, "Bader_charge_e": 1.86}, "top_over_its_two_ends_eV": {"r²SCAN": [0.54, 2.13]}, "top_over_the_lowest_form_eV": {"r²SCAN": 2.78}}, {"hop": 3, "between_forms": ["G", "C"], "atoms_that_move_A": [["Ir", 2.53], ["Th", 1.75]], "Th_at_the_top": {"height_A": 1.68, "neighbours_A": {"Ir": [2.68, 2.79, 2.8, 2.84, 2.89, 2.93, 2.94, 3.0, 3.03, 3.06, 3.14, 3.19]}, "next_atom_beyond_those_A": 3.63, "Voronoi_volume_A3": 18.1, "Bader_charge_e": 1.8}, "top_over_its_two_ends_eV": {"r²SCAN": [0.47, 1.94]}, "top_over_the_lowest_form_eV": {"r²SCAN": 3.1}}, {"hop": 4, "between_forms": ["F", "E"], "atoms_that_move_A": [["Ir", 1.93]], "Ir_at_the_top": {"height_A": 0.46, "neighbours_A": {"Ir": [2.44, 2.56, 2.56, 2.78, 2.89, 2.9]}, "next_atom_beyond_those_A": 3.21, "Voronoi_volume_A3": 18.3, "Bader_charge_e": -0.02}, "top_over_its_two_ends_eV": {"r²SCAN": [0.72, 0.87]}, "top_over_the_lowest_form_eV": {"r²SCAN": 3.32}}], "lowest_route_along_[-111]": {"hops_in_a_repeat": 20, "repeat_A": {"[-111]": 6.66, "[1-45]": 0.0}, "highest_hop": 2, "migration_barrier_eV": {"r²SCAN": 2.78, "PBEsol": 2.78, "RPBE": 2.51}}, "lowest_route_along_[1-45]": {"hops_in_a_repeat": 12, "repeat_A": {"[-111]": 2.22, "[1-45]": 4.15}, "highest_hop": 4, "migration_barrier_eV": {"r²SCAN": 3.32, "PBEsol": 3.28, "RPBE": 2.98}}}, {"defect": "Th as an interstitial, or on a site beside an interstitial Ir atom", "not_calculated": "The learned potential put this defect's forms, and any routes that it found, over 1 eV above another's."}], "result": {"in the perfect crystal": {"carried_in_r²SCAN_by": "Th in place of Ir, with one Ir vacancy", "activation_energy_eV": {"r²SCAN": 3.0, "PBEsol": 3.38, "RPBE": 2.86}}, "along [-111]": {"carried_in_r²SCAN_by": "Th in place of Ir, with one Ir vacancy", "activation_energy_eV": {"r²SCAN": 2.78, "PBEsol": 2.78, "RPBE": 2.51}}, "along [1-45]": {"carried_in_r²SCAN_by": "Th in place of Ir, with one Ir vacancy", "activation_energy_eV": {"r²SCAN": 3.32, "PBEsol": 3.28, "RPBE": 2.98}}, "segregation_energy_eV_negative_if_bound": {"r²SCAN": -3.03, "PBEsol": -2.8, "RPBE": -2.7}, "easiest_top_over_the_lowest_state_in_the_perfect_crystal_eV": {"r²SCAN": -0.25, "PBEsol": -0.02, "RPBE": -0.19}, "easiest_direction_less_the_perfect_crystal_eV": {"r²SCAN": -0.22, "PBEsol": -0.6, "RPBE": -0.35}, "agreement": "The methods agree on the sign. In r²SCAN, PBEsol and RPBE the activation energy is lower along the boundary. They span 0.38 eV, or 63% of the largest.", "with_the_segregation_energy_counted": {"about": "That difference plus the segregation energy is the change in the activation energy of the flux of Th, while it's dilute and in equilibrium with the perfect crystal. A strongly bound one soon fills its sites, and then gains less.", "easiest_direction_less_the_perfect_crystal_eV": {"r²SCAN": -3.24, "PBEsol": -3.4, "RPBE": -3.05}, "agreement": "The methods agree on the sign. In r²SCAN, PBEsol and RPBE that flux has a lower activation energy along the boundary. They span 0.35 eV, or 10% of the largest."}, "log10_rates": {"about": "The common logarithm of (kT/h) exp(−E/kT), per second, with that activation energy as E. The prefactor is assumed, and entropies and correlation are left out, so it may be off by a few powers of ten.", "at_100_C": {"easiest direction": {"r²SCAN": -24.7, "PBEsol": -24.7, "RPBE": -21.0, "spread": 3.7}, "perfect crystal": {"r²SCAN": -27.6, "PBEsol": -32.8, "RPBE": -25.7, "spread": 7.1}}, "at_400_C": {"easiest direction": {"r²SCAN": -7.7, "PBEsol": -7.7, "RPBE": -5.6, "spread": 2.1}, "perfect crystal": {"r²SCAN": -9.3, "PBEsol": -12.2, "RPBE": -8.3, "spread": 3.9}}}}, "structures": {"of": "Th in place of Ir, with one Ir vacancy, at the boundary, relaxed in r²SCAN", "cell_A": [[8.8796, -4.1531, 0.0], [2.2199, 8.3061, 0.0], [0.0, 0.0, 25.2326]], "boundary_at_z_A": 12.62, "symbols": "Ir Ir Ir Ir Ir Ir Ir Ir Ir Ir Ir Ir Ir Ir Ir Ir Ir Ir Ir Ir Ir Ir Ir Ir Ir Ir Ir Ir Ir Ir Ir Ir Ir Ir Ir Ir Ir Ir Ir Ir Ir Ir Ir Ir Ir Ir Ir Ir Ir Ir Ir Ir Ir Ir Ir Ir Ir Ir Ir Ir Ir Ir Ir Ir Ir Ir Ir Ir Ir Ir Ir Ir Ir Ir Ir Ir Ir Ir Ir Ir Ir Ir Ir Ir Ir Ir Ir Ir Ir Ir Ir Ir Ir Ir Ir Ir Ir Ir Ir Ir Ir Ir Ir Ir Ir Ir Ir Ir Ir Ir Ir Ir Ir Ir Ir Ir Ir Ir Ir Ir Ir Ir Ir Ir Ir Ir Ir Ir Ir Ir Ir Ir Ir Ir Ir Ir Ir Ir Ir Ir Ir Ir Th", "lowest_form_A": [[1.6, 5.79, 0.54], [1.78, 3.28, 0.89], [-0.57, 4.53, 1.4], [-0.59, 1.93, 1.96], [0.52, 6.08, 23.27], [2.76, 4.53, 23.83], [-1.55, 3.28, 24.35], [0.5, 1.64, 24.7], [8.26, 5.79, 0.54], [8.44, 3.28, 0.89], [6.08, 4.53, 1.4], [6.07, 1.93, 1.96], [7.18, 6.08, 23.27], [9.41, 4.53, 23.83], [5.11, 3.28, 24.35], [7.15, 1.64, 24.7], [6.04, 9.94, 0.54], [6.22, 7.43, 0.89], [3.86, 8.68, 1.4], [3.85, 6.08, 1.96], [4.96, 10.23, 23.27], [7.19, 8.68, 23.83], [2.89, 7.43, 24.35], [4.93, 5.79, 24.7], [1.67, 7.57, 2.47], [1.66, 4.89, 2.98], [1.66, 2.22, 3.46], [-0.54, 3.72, 3.99], [3.9, 5.2, 4.51], [1.69, 6.68, 5.04], [1.69, 4.0, 5.55], [-0.54, 5.49, 6.02], [-0.52, 2.83, 6.57], [3.9, 4.32, 7.08], [1.7, 5.8, 7.57], [1.71, 3.14, 8.12], [-0.53, 4.61, 8.59], [-0.51, 1.95, 9.13], [1.71, 7.58, 9.63], [1.7, 4.93, 10.13], [1.74, 2.31, 10.68], [-0.5, 3.78, 11.21], [1.69, 6.75, 12.07], [0.61, 2.52, 13.17], [0.47, 5.04, 13.52], [2.74, 3.64, 14.17], [2.67, 6.37, 14.61], [0.57, 0.7, 15.08], [0.53, 3.39, 15.62], [0.49, 6.05, 16.12], [2.75, 4.6, 16.65], [-1.69, 3.1, 17.12], [0.53, 1.62, 17.67], [0.53, 4.3, 18.18], [2.76, 2.81, 18.68], [2.75, 5.48, 19.21], [-1.68, 3.99, 19.68], [0.54, 2.51, 20.2], [0.54, 5.19, 20.73], [2.76, 3.7, 21.24], [2.76, 6.37, 21.77], [0.54, 0.73, 22.26], [0.55, 3.41, 22.76], [8.33, 7.57, 2.46], [8.32, 4.89, 2.97], [8.33, 2.22, 3.47], [6.12, 3.72, 4.0], [10.56, 5.2, 4.5], [8.35, 6.68, 5.03], [8.35, 4.0, 5.54], [6.12, 5.49, 6.03], [6.13, 2.84, 6.57], [10.57, 4.33, 7.06], [8.35, 5.8, 7.56], [8.35, 3.12, 8.09], [6.12, 4.6, 8.61], [6.13, 1.94, 9.12], [8.41, 7.61, 9.62], [8.37, 4.91, 10.12], [8.38, 2.22, 10.64], [6.2, 3.73, 11.14], [10.45, 5.09, 11.69], [8.38, 6.68, 12.07], [7.28, 2.52, 13.15], [9.42, 3.77, 14.04], [9.43, 6.38, 14.56], [7.17, 0.72, 15.06], [7.19, 3.42, 15.59], [7.18, 6.09, 16.08], [9.42, 4.59, 16.62], [4.97, 3.1, 17.14], [7.19, 1.62, 17.66], [7.19, 4.31, 18.17], [9.42, 2.82, 18.66], [9.41, 5.47, 19.2], [4.99, 3.99, 19.7], [7.2, 2.51, 20.19], [7.2, 5.19, 20.73], [9.43, 3.71, 21.24], [9.42, 6.37, 21.76], [7.2, 0.73, 22.26], [7.21, 3.41, 22.76], [6.11, 11.72, 2.47], [6.1, 9.04, 2.97], [6.11, 6.38, 3.47], [3.9, 7.87, 4.0], [8.34, 9.35, 4.5], [6.12, 10.83, 5.04], [6.13, 8.17, 5.55], [3.9, 9.65, 6.02], [3.92, 7.0, 6.56], [8.36, 8.48, 7.05], [6.12, 9.95, 7.56], [6.13, 7.29, 8.08], [3.91, 8.77, 8.6], [3.94, 6.11, 9.15], [6.14, 11.76, 9.72], [6.13, 9.06, 10.13], [6.22, 6.38, 10.55], [3.92, 7.98, 11.16], [8.23, 9.17, 11.73], [6.16, 10.72, 12.16], [7.1, 5.09, 13.53], [4.78, 8.93, 13.37], [7.17, 7.9, 14.0], [7.23, 10.53, 14.59], [4.99, 4.89, 15.16], [4.96, 7.54, 15.53], [4.99, 10.2, 16.14], [7.18, 8.73, 16.59], [2.75, 7.25, 17.14], [4.96, 5.79, 17.68], [4.97, 8.44, 18.16], [7.2, 6.97, 18.65], [7.19, 9.63, 19.19], [2.76, 8.14, 19.7], [4.99, 6.66, 20.21], [4.98, 9.33, 20.72], [7.21, 7.86, 21.24], [7.2, 10.52, 21.76], [4.98, 4.88, 22.26], [5.0, 7.56, 22.77], [4.18, 5.36, 12.35]], "top_of_the_easiest_route_A": [[1.6, 5.79, 0.54], [1.78, 3.28, 0.89], [-0.57, 4.53, 1.4], [-0.59, 1.93, 1.96], [0.52, 6.08, 23.27], [2.76, 4.53, 23.83], [-1.55, 3.28, 24.35], [0.5, 1.64, 24.7], [8.26, 5.79, 0.54], [8.44, 3.28, 0.89], [6.08, 4.53, 1.4], [6.07, 1.93, 1.96], [7.18, 6.08, 23.27], [9.41, 4.53, 23.83], [5.11, 3.28, 24.35], [7.15, 1.64, 24.7], [6.04, 9.94, 0.54], [6.22, 7.43, 0.89], [3.86, 8.68, 1.4], [3.85, 6.08, 1.96], [4.96, 10.23, 23.27], [7.19, 8.68, 23.83], [2.89, 7.43, 24.35], [4.93, 5.79, 24.7], [1.66, 7.58, 2.46], [1.64, 4.91, 2.98], [1.63, 2.25, 3.47], [-0.58, 3.74, 3.99], [3.85, 5.22, 4.51], [1.63, 6.72, 5.03], [1.62, 4.04, 5.54], [-0.61, 5.55, 6.01], [-0.61, 2.89, 6.59], [3.82, 4.37, 7.07], [1.59, 5.86, 7.55], [1.58, 3.2, 8.1], [-0.65, 4.68, 8.63], [-0.64, 2.04, 9.16], [1.6, 7.68, 9.64], [1.59, 4.99, 10.06], [1.57, 2.3, 10.61], [3.69, 5.23, 11.64], [1.65, 6.75, 12.09], [1.02, 2.34, 13.21], [1.34, 4.76, 13.73], [2.98, 6.39, 14.58], [0.67, 0.63, 15.13], [0.6, 3.27, 15.65], [0.67, 5.99, 16.06], [2.85, 4.51, 16.6], [-1.59, 3.02, 17.11], [0.62, 1.56, 17.69], [0.61, 4.24, 18.17], [2.84, 2.77, 18.65], [2.82, 5.42, 19.2], [-1.62, 3.94, 19.69], [0.6, 2.47, 20.2], [0.59, 5.16, 20.72], [2.81, 3.68, 21.24], [2.79, 6.34, 21.75], [0.57, 0.72, 22.26], [0.57, 3.4, 22.76], [8.32, 7.58, 2.47], [8.3, 4.91, 2.97], [8.29, 2.24, 3.47], [6.07, 3.74, 4.0], [10.51, 5.24, 4.5], [8.29, 6.72, 5.04], [8.28, 4.06, 5.53], [6.05, 5.54, 6.04], [6.06, 2.88, 6.58], [10.48, 4.37, 7.05], [8.25, 5.88, 7.57], [8.27, 3.2, 8.07], [6.02, 4.66, 8.62], [6.06, 2.01, 9.19], [8.2, 7.68, 9.66], [8.24, 5.03, 10.1], [8.28, 2.47, 10.6], [5.99, 3.81, 11.25], [10.37, 5.16, 11.74], [8.2, 6.65, 12.07], [7.26, 2.5, 13.1], [7.19, 4.98, 13.6], [9.48, 3.68, 14.07], [9.62, 6.3, 14.44], [7.36, 0.66, 15.04], [7.3, 3.3, 15.6], [7.32, 5.98, 16.15], [9.53, 4.51, 16.62], [5.05, 3.03, 17.11], [7.29, 1.58, 17.67], [7.28, 4.23, 18.19], [9.51, 2.76, 18.65], [9.48, 5.42, 19.21], [5.05, 3.95, 19.7], [7.26, 2.47, 20.2], [7.25, 5.16, 20.73], [9.47, 3.68, 21.24], [9.45, 6.35, 21.77], [7.23, 0.71, 22.26], [7.23, 3.4, 22.76], [6.1, 11.73, 2.47], [6.08, 9.06, 2.97], [6.07, 6.4, 3.48], [3.86, 7.9, 3.99], [8.28, 9.38, 4.5], [6.07, 10.87, 5.04], [6.06, 8.2, 5.54], [3.82, 9.69, 6.04], [3.84, 7.04, 6.57], [8.26, 8.54, 7.08], [6.04, 10.02, 7.58], [6.01, 7.36, 8.1], [3.79, 8.84, 8.61], [3.82, 6.18, 9.1], [6.02, 11.8, 9.67], [5.99, 9.13, 10.13], [6.0, 6.43, 10.63], [3.86, 8.0, 11.28], [7.64, 9.24, 12.07], [5.82, 11.12, 12.23], [5.16, 6.57, 13.17], [5.15, 9.06, 13.56], [7.34, 7.76, 14.19], [7.26, 10.46, 14.51], [5.06, 4.8, 15.12], [5.14, 7.48, 15.66], [5.08, 10.17, 16.11], [7.34, 8.7, 16.65], [2.87, 7.19, 17.14], [5.07, 5.7, 17.67], [5.07, 8.41, 18.18], [7.29, 6.92, 18.67], [7.27, 9.59, 19.22], [2.83, 8.09, 19.7], [5.04, 6.63, 20.19], [5.03, 9.31, 20.73], [7.25, 7.83, 21.24], [7.23, 10.5, 21.77], [5.0, 4.87, 22.26], [5.01, 7.55, 22.76], [-0.64, 4.13, 11.79]]}, "notes_on_the_results": {"doubts": ["For Th in place of Ir, with one Ir vacancy, at the boundary: in this narrow cell it can travel through its periodic image, by a closed row of displaced atoms or by leaving a part of itself behind, which is no lone defect's route. Such forms, and the hops whose proposed paths do so, were set aside. "]}, "run_times": ["search for forms and paths on the learned potential PET-MAD, 20 runs (107 to 144 atoms): 2 to 3,549 s each on 8 vCPUs (AMD EPYC, Intel Xeon).", "search for forms and paths on the learned potential PET-MAD, 3 runs (143 to 145 atoms): 2,073 to 5,446 s each on 16 vCPUs (AMD EPYC, Intel Xeon).", "force constants on the learned potential PET-MAD, from which DFT's optimiser starts, 24 runs (143 to 144 atoms): 38 to 148 s each on 8 vCPUs (AMD EPYC, Intel Xeon).", "r²SCAN relaxations of forms, paths and saddles in the DFT code, 28 runs (143 to 144 atoms): 21 to 263 s each on one H100.", "r²SCAN single point, with a search for lower electronic states, in the DFT code, 12 runs (143 to 144 atoms): 60 to 80 s each on one H100.", "PBEsol stresses of the perfect crystal, for its lattice, in the DFT code (1 atoms): 5 s on 16 vCPUs (AMD EPYC).", "PBEsol single point, with a search for lower electronic states, in the DFT code, 4 runs (143 to 144 atoms): 27 to 33 s each on one H100.", "RPBE stresses of the perfect crystal, for its lattice, in the DFT code (1 atoms): 5 s on 16 vCPUs (AMD EPYC).", "RPBE single point, with a search for lower electronic states, in the DFT code, 4 runs (143 to 144 atoms): 26 to 31 s each on one H100.", "r²SCAN relaxations of forms, paths and saddles in the DFT code (143 atoms): 769 s on 16 vCPUs (AMD EPYC).", "r²SCAN single point, with a search for lower electronic states, in the DFT code, 2 runs (108 to 144 atoms): 49 to 57 s each on one H200.", "PBEsol single point, with a search for lower electronic states, in the DFT code (144 atoms): 24 s on one H200.", "RPBE single point, with a search for lower electronic states, in the DFT code (144 atoms): 25 s on one H200.", "r²SCAN relaxations of forms, paths and saddles in the DFT code, 5 runs (107 to 108 atoms): 714 to 2,849 s each on 8 vCPUs (Intel Xeon).", "r²SCAN single point, with a search for lower electronic states, in the DFT code, 5 runs (107 to 108 atoms): 349 to 756 s each on 16 vCPUs (AMD EPYC, Intel Xeon, Intel Xeon 6975P-C).", "PBEsol single point, with a search for lower electronic states, in the DFT code, 4 runs (107 to 108 atoms): 213 to 287 s each on 8 vCPUs (AMD EPYC, AMD EPYC 9755).", "RPBE single point, with a search for lower electronic states, in the DFT code, 4 runs (107 to 108 atoms): 240 to 926 s each on 8 vCPUs (AMD EPYC, AMD EPYC 9755, Intel Xeon)."]}